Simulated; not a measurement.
{"formula": "ZrCo4Pd", "space_group": "F-43m", "property": "band gap", "method": {"name": "HSE06, without phonons or spin–orbit coupling", "program": "dft", "known_error": "In our tests HSE06 closed several narrow gaps, of up to 0.3 eV, and an optical one of 0.75 eV. A zero can also be false where the real crystal has a lower symmetry."}, "notes": ["The remaining notes are on the crystal's structure and ground state.", "r²SCAN puts the magnetic metals Cr, Fe and Co too low in energy beside many of their compounds, so one that has been made can seem unstable, most of all where that element is among its competing phases.", "r²SCAN can give a metal moments that are too large, or that the real one lacks, and can choose the wrong order."], "structure": {"cell": {"a": 6.803}, "sites": [["Zr", "4a", 0, 0, 0], ["Co", "16e", 0.6252, 0.6252, 0.6252], ["Pd", "4c", 0.25, 0.25, 0.25]], "relaxed_in": "r²SCAN", "starting_structure": "a calculated one from the Alexandria database"}, "values": {"band_gap_eV": 0.0}, "ground_state": {"method": "r²SCAN", "program": "dft", "energy_above_hull_meV_per_atom": 64, "band_gap_eV": 0.0, "magnetic_order": "ferromagnetic"}, "notes_on_the_results": {"notes": ["Neither spin has a gap at the Fermi level in HSE06."]}, "run_times": {"this_property": ["HSE06 single point with band energies (6 atoms, 6×6×6 k-mesh, bands at 5 k-points, spin-polarised): 42 s on 16 vCPUs (AMD EPYC).", "HSE06 single point (6 atoms, 6×6×6 k-mesh, spin-polarised): 30 s on 16 vCPUs (AMD EPYC).", "Together these used 19 vCPU-minutes."]}}